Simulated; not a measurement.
{"formula": "RbAt", "space_group": "Fm-3m", "property": "refractive index and optical absorption", "method": {"name": "r²SCAN+rVV10 by independent particles, moved to HSE06's gap, without excitons, local fields, phonons or spin–orbit coupling", "program": "dft", "known_error": "In our tests on 54 crystals with direct gaps over 1.2 eV, it missed the refractive index measured below the gap by 3% on average, while Abbe numbers were about a quarter too high, and absorption near the edge was often only half the measured."}, "notes": ["The onsets rest on HSE06's gap, which is too narrow in such halides, and leave out excitons, which lower a real edge and so take back part of that error. In our tests on five, that gap lay from 1.5 eV under the measured edge of absorption to 0.3 above it.", "The remaining notes are on the crystal's structure and ground state.", "Nearly all the compounds of At from which the hull is built are copies of like elements' compounds, so a missing competing phase is likelier than usual.", "Spin–orbit coupling, left out unless a result names it, is strong in At. In our r²SCAN tests it raised four astatides' formation energies by 0.2 eV per At atom, lowered KAtF₄'s by as much, and narrowed the astatides' gaps by up to 0.9 eV.", "The gap in r²SCAN+rVV10 is typically 20 to 30% too narrow, by our tests.", "With spin–orbit coupling a gap in r²SCAN+rVV10 is usually too narrow, so it needn't be nearer the real one than the gap without."], "caution": "Some of these results are doubtful; see the notes after them.", "structure": {"cell": {"a": 7.469}, "sites": [["Rb", "4a", 0, 0, 0], ["At", "4b", 0.5, 0.5, 0.5]], "relaxed_in": "r²SCAN+rVV10", "starting_structure": "a guess, made by putting other elements into another crystal's structure, with its cell estimated from like compounds, by learned potentials and a fit to DFT's volumes"}, "values": {"refractive_index_at_long_wavelengths": 1.78, "electronic_permittivity": 3.17, "refractive_index_at_589_nm": 1.83, "abbe_number": 20, "onset_of_direct_absorption_at_1_per_μm_eV": 3.97, "onset_above_band_gap_eV": 0.01, "onset_of_direct_absorption_at_10_per_μm_eV": 4.81, "direct_absorption_at_589_nm_per_μm": 0, "efficiency_of_an_ideal_solar_cell_0.5_μm_thick_by_direct_absorption_percent": 0.0}, "ground_state": {"method": "r²SCAN+rVV10", "program": "dft", "energy_above_hull_meV_per_atom": 0, "magnetic_order": "none"}, "notes_on_the_results": {"notes": ["Every transition is moved up by 0.42 eV, which makes the least direct gap 3.95 eV, as in HSE06. That is also its band gap.", "The transition across r²SCAN+rVV10's least direct gap, at Γ, is allowed: its Kane energy 2|p|²/m is 8.37 eV, as a mean over polarisations. That is summed over the 3 transitions within about 0.03 eV of the lowest.", "Up to 11 eV, the mean ε₂, smoothed by 0.1 eV, has peaks of 5.9 at 6.3 eV and 5.4 at 8.3 eV.", "Spin–orbit coupling, which is left out, narrows the least direct gap by 0.91 eV, and may move the onsets by as much. A solar cell's efficiency could be far from this one."]}, "run_times": {"this_property": ["HSE06 single point (2 atoms, 4×4×4 k-mesh): 5 s on 16 vCPUs (Intel Xeon).", "r²SCAN+rVV10 single point with independent-particle optics, 2 runs (2 atoms, 6×6×6 k-mesh): 8 s (1 k-point for the optics, 9 empty bands) and 16 s (18 empty bands, k·p interpolation between the k-points) on 4 vCPUs (Intel Xeon).", "Together these used 2.9 vCPU-minutes."]}}